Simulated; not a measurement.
{"formula": "ZnSb2H4F16", "space_group": "P-1", "property": "orbital make-up of the electronic states", "method": {"name": "r²SCAN+rVV10, with Löwdin's projections of the states", "program": "our DFT code", "known_error": "In our tests on 61 crystals, our DFT code and VASP agreed within 0.05 eV on a centre and 1 point on a share nine times in ten, but another choice of orbitals often changes a share by 10 to 60% of itself, and typically moves a centre by 0.1 eV, or by 0.3 for an early metal's d and 0.7 for a metal's p."}, "notes": ["Our DFT code projects the states on free atoms' orbitals, made orthogonal by Löwdin's method, and our own script averages over energy, so counts and shares are approximate.", "A shell's centre is the mean energy of the middle 80% of its filled states, over all its element's atoms, and its marks are the means around their 10% and 90% points. Its count includes its share of the bonds, so a formally empty shell has one too.", "What a shell has below the lowest energy that is counted, as in the 2s bands of N, O and F, is left out, so its count can be short.", "In our tests against measurement (in arXiv:1505.05245 and arXiv:2007.11150), r²SCAN put the d states of Zn and Cd 1.6 to 3.2 eV too high.", "Energies are from the valence-band top, and states are counted down to −12 eV, or −17 for Zn 3d and Sb 5s. A shell may have gaps between its marks, so its centre is a mean and needn't be a level. Weight in a distant band can pull a mark far out, and the centre too.", "The shares of the highest filled and the lowest empty state are means over any states that are degenerate with them. Those within 0.3 eV can differ, since a flatter band nearby can outweigh that state.", "The rest of the states lies in shells that aren't named, such as most elements' outer s, or in no orbital, as between the atoms. Most metals' empty p shells aren't projected on, so their neighbours' counts and shares take in part of that weight.", "These states are calculated without spin–orbit coupling, which would split Sb 5p.", "The remaining notes are on the crystal's structure and ground state.", "The gap of a halide in r²SCAN+rVV10 is typically 25 to 35% too narrow, by our tests."], "structure": {"cell": {"a": 4.983, "b": 5.897, "c": 8.991, "alpha": 96.24, "beta": 94.58, "gamma": 91.13}, "sites": [["Zn", "1a", 0, 0, 0], ["Sb", "2i", 0.4517, 0.6902, 0.7432], ["H", "2i", 0.028, 0.7643, 0.4632], ["H", "2i", 0.0819, 0.792, 0.2396], ["F", "2i", 0.0591, 0.1832, 0.6249], ["F", "2i", 0.1553, 0.7889, 0.1412], ["F", "2i", 0.1225, 0.6727, 0.6178], ["F", "2i", 0.2253, 0.2611, 0.1204], ["F", "2i", 0.3054, 0.9461, 0.8645], ["F", "2i", 0.3019, 0.5039, 0.8713], ["F", "2i", 0.3976, 0.5592, 0.3628], ["F", "2i", 0.405, 0.1016, 0.3727]], "relaxed_in": "r²SCAN+rVV10", "starting_structure": "a guess, made by putting other elements into another crystal's structure, and relaxing or resizing it with learned potentials"}, "values": {"filled_shells": {"Zn 3d": {"electrons_per_atom": 10.0, "centre_eV": -2.26, "lower_mark_eV": -3.9, "upper_mark_eV": -0.3}, "Sb 5s": {"electrons_per_atom": 0.6, "centre_eV": -7.13, "lower_mark_eV": -7.2, "upper_mark_eV": -5.8}, "Sb 5p": {"electrons_per_atom": 0.8, "centre_eV": -3.74, "lower_mark_eV": -4.9, "upper_mark_eV": -1.9}, "H 1s": {"electrons_per_atom": 0.3, "centre_eV": -5.73, "lower_mark_eV": -6.5, "upper_mark_eV": -3.7}, "F 2p": {"electrons_per_atom": 5.6, "centre_eV": -1.87, "lower_mark_eV": -4.9, "upper_mark_eV": -0.5}}, "shares_within_0.3_eV_of_the_valence_band_top_percent": {"F 2p": 73, "Zn 3d": 26, "the rest": 1}, "shares_within_0.3_eV_of_the_conduction_band_bottom_percent": {"Sb 5s": 42, "F 2p": 29, "H 1s": 5, "Sb 5p": 1, "the rest": 23}, "shares_of_the_highest_filled_state_percent": {"F 2p": 68, "Zn 3d": 31, "the rest": 1}, "shares_of_the_lowest_empty_state_percent": {"Sb 5s": 41, "F 2p": 27, "H 1s": 6, "the rest": 26}}, "ground_state": {"method": "r²SCAN+rVV10", "program": "our DFT code", "energy_above_hull_meV_per_atom": 0, "magnetic_order": "none"}, "run_times": {"this_property": ["Our DFT code, r²SCAN+rVV10 single point with density of states (23 atoms, 75 k-points, 770-point k-mesh for the density of states): 36 s on 16 vCPUs (AMD EPYC)."]}}